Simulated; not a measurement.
{"formula": "Li2CaGeO4", "space_group": "I-42m", "property": "point defect", "of": {"defect": "Ca vacancy"}, "method": {"name": "r²SCAN supercell at one k-point, searched from several starting structures in PBEsol, corrected for its size, and set against HSE06's band edges", "program": "VASP 6.6.1, with our DFT code for the band edges and the permittivity, and pydefect 0.10.1 for the correction", "known_error": "This sort of defect wasn't checked systematically, but donors' levels deeper than 0.1 eV were 0.4 eV from measured ones on average, and anion vacancies' 0.6 eV, and localised holes were up to 0.8 eV too deep; formation energies were 0.5 eV off for Schottky and Frenkel pairs, nearly all in halides, and a like calculation of neutral oxygen vacancies was 0.8 eV off."}, "notes": ["Charges from +2 to −2 were calculated, in a supercell of 64 atoms whose images lie 9.8 Å apart. There, at one mean-value k-point, away from Γ, VASP relaxed 30 defect structures with PBEsol, and then, with r²SCAN, the best at each charge that the defect held. A relaxation stops, often at its first step in the second functional, once it is predicted to gain under 4 meV more in the first or 8 meV in the second, and that gain is counted. One that runs out of steps may have up to 50 meV left. The size correction (after Kumagai and Oba) uses a static permittivity of 8.2 to 12.1 by axis.", "At a charge of 0 or above, the vacancy's holes can bond the anions around it in many ways. So further starting structures brought those anions together, or moved one towards the empty site. The most promising new structures, if any, were also relaxed in r²SCAN, and count where it finds them clearly lower. A still lower one isn't ruled out.", "The remaining notes are on the crystal's structure and ground state.", "The gap in r²SCAN is typically 20 to 30% too narrow, by our tests."], "caution": "Some of these results are doubtful; see the notes after them.", "values": {"host_band_gap_eV": 6.17, "stable_charges": null, "transition_levels": [{"charges": "0/-1", "above_valence_band_eV": null, "below_conduction_band_eV": null}, {"charges": "-1/-2", "above_valence_band_eV": 1.89, "below_conduction_band_eV": 4.29, "kind": "hole localised at the defect"}], "formation_energy_with_fermi_level_at_valence_band_top_eV": {"+2": 3.54, "0": null, "-1": 5.34, "-2": 7.22}, "formation_energy_with_fermi_level_in_mid_gap_eV": 1.05, "growth_for_these_energies": {"favours_the_defect": "most", "chemical_potentials_from_elements_at_0_K_eV": {"Ca": -5.73}, "in_equilibrium_with": ["O₂ gas at 1000 K and 1 bar", "solid Li₂GeO₃ from the Materials Project"]}, "opposite_growth": {"chemical_potentials_from_elements_at_0_K_eV": {"Ca": -2.94}, "in_equilibrium_with": ["elemental Ge", "solid Li₄GeO₄ from the Materials Project", "solid CaO from the Materials Project"], "adds_to_formation_energy_eV": 2.79}, "unpaired_electrons": {"-1": 1, "-2": 0}, "capture_of_a_carrier": {"charge_before": -1, "captures": "electron", "zero_phonon_line_eV": 4.29, "relaxation_energy_eV": 1.24, "mean_phonon_energy_meV": 62, "huang_rhys_factor": 20.0, "classical_barrier_to_nonradiative_capture_eV": 1.87, "emission_peak_if_radiative_eV": 3.05, "emission_width_at_300_K_eV": 0.72}}, "structure": {"cell": {"a": 5.124, "c": 6.583}, "sites": [["Li", "4d", 0, 0.5, 0.25], ["Ca", "2a", 0, 0, 0], ["Ge", "2b", 0, 0, 0.5], ["O", "8i", 0.2019, 0.2019, 0.3508]], "relaxed_in": "r²SCAN", "starting_structure": "a measured one from the Crystallography Open Database"}, "ground_state": {"method": "r²SCAN", "program": "our DFT code", "energy_above_hull_meV_per_atom": 0, "magnetic_order": "none"}, "notes_on_the_results": {"notes": ["Aligned by the mean electrostatic potential, HSE06's valence-band top lies 0.83 eV below r²SCAN's, and its conduction-band bottom 0.25 eV above r²SCAN's, whose gap is 5.09 eV with the supercell's settings. Unless it is said below, a deep level stays put while those edges move, so its depth changes by that edge's shift.", "The level (0/−1) isn't given: a further hole may well be held like the one before it, but this method can't show how deeply. At the level (−1/−2) the hole is localised on a single O (one with 1 Ca, 1 Ge and 2 Li neighbours). Its energy is taken from the orbital that it empties, in the distorted cell with that orbital filled, since r²SCAN would spread it out, and moves with the valence-band top from r²SCAN to HSE06.", "At a charge of −2, its 8 nearest O (at first 2.37 to 2.73 Å away) move about 0.2 Å outwards. At a charge of +2, one O atom nearby moves 2.5 Å, into the empty site, and then has 2 O at 1.46 to 1.52 Å. At a charge of −1 the defect has the localised hole. 80% of its orbital is on one O. The O's bond to Ge, of 1.76 Å, lengthens by 0.08 Å, its 2 bonds to Li, of 1.89 Å, lengthen by between 0.09 and 0.17 Å, and its bond to Ca, of 2.44 Å, lengthens by 0.32 Å. The O moves 0.19 Å relative to those neighbours.", "At a charge of 0 it or the atoms near it can rearrange, but the best such structure that was found misses being stable by 0.73 eV where it comes nearest: one O atom nearby moves 1.4 Å towards the site, and then has 1 O at 1.53 Å and 1 Li at 1.85 Å.", "At a charge of −1 the defect can capture an electron from the conduction-band bottom, which frees 4.29 eV. The atoms then move, by 2.6 amu^½ Å in mass-weighted distance, and give 1.24 eV to phonons, so the emission peaks at 3.05 eV. Of that relaxation, 0.42 eV is the correction for the cell's size, mostly for the ions' polarisation beyond it. The motion and its forces are only those within the cell. By the forces that set off that motion, the phonons' mean energy is 62 meV, and so the Huang–Rhys factor is 20. That makes the band 0.65 eV wide at half its height in the cold, and 0.72 eV at 300 K. The two states' parabolas cross 1.9 eV up, which is the classical barrier to capture without light. Any error in HSE06's gap passes into these energies. Stiff modes rule the phonons' mean energy, so the Huang–Rhys factor is a lower bound. In our tests in GaN, this method's emission peaks were 0.15 to 0.9 eV too low.", "These further numbers aren't settled. By r²SCAN's own states, at +2, +1, 0 and −2, without the trapped one, (+2/−2) lies 0.92 eV above the valence-band top.", "By this method a hole also traps itself in the perfect crystal, by 0.67 eV, so no more than the rest of its depth binds it to the defect. Whether a charge more positive than 0 is stable isn't known, since that turns on an energy that this method can't give.", "These numbers aren't settled, and are only for information. The charges that came out stable are +2, −1 and −2. With the Fermi level at the valence-band top, the formation energy came out at 4.51 eV at a charge of +1 and 5.09 eV or less at 0. A bound isn't a run's energy, but that of the next charge with a weakly bound carrier added. Counted from the valence-band top, the runs put the level (+2/−1) at 0.60 eV.", "O₂ is taken as no richer than at 1000 K and 1 bar, and all else is at 0 K. With the Fermi level less than 2.56 eV below the conduction-band bottom its energy is below zero, so it would form until it had pushed the Fermi level back.", "Only the nearest neighbours are listed, so longer bonds may be left out. HSE06 often makes so wide a gap too narrow, by a few tenths of an eV or, in the widest, by over 2 eV, so levels may lie further from one edge or both than is given, and one just inside the true gap may be missed. The edges' error also passes into the formation energies of charged states, and of those with a shallow or localised carrier."]}, "run_times": {"this_property": ["Our DFT code, r²SCAN single point (8 atoms, 5×5×5 k-mesh): 5 s on 4 vCPUs (AMD EPYC).", "Our DFT code, HSE06 single point with band energies (8 atoms, 75 k-points, bands at 3 k-points): 18 s on 16 vCPUs (AMD EPYC).", "Our DFT code, r²SCAN single point with band energies (8 atoms, 6×6×6 k-mesh, bands at 4 k-points): 7 s on 4 vCPUs (AMD EPYC).", "Our DFT code, r²SCAN DFPT Γ-point phonons, permittivity and Born charges with their ground state (8 atoms, 5×5×5 k-mesh, further k-points of its own for the field's response): 22 s on 4 vCPUs (AMD EPYC).", "pydefect, finite-size charge corrections, 34 runs: 2 to 4 s each on 4 vCPUs, summing to 96 s.", "Its runs, timed or not, include those on the perfect crystal, and any on an element, but not those behind its hull of competing phases."]}}